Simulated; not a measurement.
{"formula": "Bi2CoAlO6", "space_group": "R3", "property": "infrared spectrum", "method": {"name": "r²SCAN+U (U = 2.3 eV on Co), from the harmonic vibrations at Γ and the Born charges", "program": "dft", "known_error": "In our tests of r²SCAN on 200 measured infrared and Raman lines of 41 crystals, half of the frequencies were within 1.6% and nine in ten within 7%, soft ones worst, but no intensity was compared with a measurement."}, "notes": ["By symmetry, the optical modes are 9A + 9E, seen in both Raman and infrared spectra.", "Only a few kinds of bond are examined in naming a mode's motion, so it may also stretch others.", "The lines are at their harmonic, transverse frequencies. Stability away from Γ wasn't calculated. Intensities are areas, averaged over directions and for a mole of the formula as it's written. A relative one has the largest as 100. Brackets give the direction of the field that is absorbed. Only the main shares of the kinetic energy are given.", "r²SCAN can greatly overstate the polar distortion of a salt of Pb or Bi, and the frequencies and the static permittivity may then be well off.", "The values leave out spin–orbit coupling.", "The remaining notes are on the crystal's structure and ground state.", "In a compound of low-spin Fe, Co or Ni without moments, the gap in r²SCAN+U can be too wide as well as too narrow."], "caution": "Some of these results are doubtful; see the notes after them.", "values": {"infrared_active_lines": 18, "strongest_line_cm-1": 401, "its_intensity_km_per_mol": 1775, "total_intensity_km_per_mol": 10375, "highest_polar_longitudinal_frequency_cm-1": 719, "lines": [{"frequency_cm-1": 83, "symmetry": "E (⊥ c)", "relative_intensity": 37, "raman_active": true, "kinetic_energy": "Bi 82%"}, {"frequency_cm-1": 125, "symmetry": "A (∥ c)", "relative_intensity": 0, "raman_active": true, "kinetic_energy": "Bi 98%"}, {"frequency_cm-1": 131, "symmetry": "E (⊥ c)", "relative_intensity": 93, "raman_active": true, "kinetic_energy": "Bi 44%, O 37%"}, {"frequency_cm-1": 153, "symmetry": "A (∥ c)", "relative_intensity": 51, "raman_active": true, "kinetic_energy": "O 56%, Bi 23%, Co 17%"}, {"frequency_cm-1": 239, "symmetry": "E (⊥ c)", "relative_intensity": 0, "raman_active": true, "kinetic_energy": "O 93%"}, {"frequency_cm-1": 249, "symmetry": "A (∥ c)", "relative_intensity": 0, "raman_active": true, "kinetic_energy": "O 80%"}, {"frequency_cm-1": 355, "symmetry": "A (∥ c)", "relative_intensity": 8, "raman_active": true, "kinetic_energy": "O 92%"}, {"frequency_cm-1": 368, "symmetry": "E (⊥ c)", "relative_intensity": 75, "raman_active": true, "kinetic_energy": "O 74%, Al 20%"}, {"frequency_cm-1": 381, "symmetry": "E (⊥ c)", "relative_intensity": 76, "raman_active": true, "kinetic_energy": "O 81%, Al 16%"}, {"frequency_cm-1": 399, "symmetry": "E (⊥ c)", "relative_intensity": 41, "raman_active": true, "kinetic_energy": "O 57%, Co 39%"}, {"frequency_cm-1": 401, "symmetry": "A (∥ c)", "relative_intensity": 100, "raman_active": true, "kinetic_energy": "O 55%, Al 28%, Co 17%"}, {"frequency_cm-1": 409, "symmetry": "A (∥ c)", "relative_intensity": 0, "raman_active": true, "kinetic_energy": "Al 46%, Co 34%, O 19%"}, {"frequency_cm-1": 411, "symmetry": "E (⊥ c)", "relative_intensity": 20, "raman_active": true, "kinetic_energy": "O 49%, Al 41%"}, {"frequency_cm-1": 461, "symmetry": "A (∥ c)", "relative_intensity": 0, "raman_active": true, "kinetic_energy": "O 93%"}, {"frequency_cm-1": 527, "symmetry": "E (⊥ c)", "relative_intensity": 5, "raman_active": true, "kinetic_energy": "O 90%", "motion": "stretches Co–O"}, {"frequency_cm-1": 582, "symmetry": "A (∥ c)", "relative_intensity": 22, "raman_active": true, "kinetic_energy": "O 90%", "motion": "stretches Co–O and Al–O"}, {"frequency_cm-1": 591, "symmetry": "E (⊥ c)", "relative_intensity": 57, "raman_active": true, "kinetic_energy": "O 91%", "motion": "stretches Co–O and Al–O"}, {"frequency_cm-1": 718, "symmetry": "A (∥ c)", "relative_intensity": 0, "raman_active": true, "kinetic_energy": "O 99%", "motion": "stretches Co–O and Al–O"}]}, "structure": {"cell": {"a": 5.378, "c": 13.248}, "sites": [["Bi", "3a", 0, 0, 0], ["Bi", "3a", 0, 0, 0.4981], ["Al", "3a", 0, 0, 0.2277], ["Co", "3a", 0, 0, 0.723], ["O", "9b", 0.1233, 0.3438, 0.2986], ["O", "9b", 0.1236, 0.7761, 0.7988]], "relaxed_in": "r²SCAN+U (U = 2.3 eV on Co)", "starting_structure": "a guess, made by putting other elements into a known structure and scaling its cell"}, "ground_state": {"method": "r²SCAN+U", "program": "dft", "energy_above_hull_meV_per_atom": 89, "magnetic_order": "none"}, "notes_on_the_results": {"notes": ["The second strongest line, at 131 cm⁻¹, is 93% as strong as the strongest, so a small error could make them change places.", "The Born charges, as means over directions and each element's atoms, are 4.97 for Bi, 3.69 for Al, 2.33 for Co and −2.66 for O. A line's dipole needn't follow from the mean Born charges, since their principal values run from −3.08 to −2.10 for O."]}, "run_times": {"this_property": ["r²SCAN+U DFPT Γ-point phonons, permittivity and Born charges with their ground state (10 atoms, 5×5×5 k-mesh, further k-points of its own for the field's response): 32 s on 16 vCPUs (Intel Xeon)."]}}